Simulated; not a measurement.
{"formula": "SrCa2F7", "space_group": "C2/m", "property": "orbital make-up of the electronic states", "method": {"name": "r²SCAN, with Löwdin's projections of the states", "program": "our DFT code", "known_error": "In our tests on 61 crystals, our DFT code and VASP agreed within 0.05 eV on a centre and 1 point on a share nine times in ten, but another choice of orbitals often changes a share by 10 to 60% of itself, and typically moves a centre by 0.1 eV, or by 0.3 for an early metal's d and 0.7 for a metal's p."}, "notes": ["Our DFT code projects the states on free atoms' orbitals, made orthogonal by Löwdin's method, and our own script averages over energy, so counts and shares are approximate.", "A shell's centre is the mean energy of the middle 80% of its filled states, over all its element's atoms, and its marks are the means around their 10% and 90% points. Its count includes its share of the bonds, so a formally empty shell has one too.", "What a shell has below the lowest energy that is counted, as in the 2s bands of N, O and F, is left out, so its count can be short.", "Energies are from the valence-band top, and states are counted down to −12 eV. A shell may have gaps between its marks, so its centre is a mean and needn't be a level. Weight in a distant band can pull a mark far out, and the centre too.", "The shares of the highest filled and the lowest empty state are means over any states that are degenerate with them. Those within 0.3 eV can differ, since a flatter band nearby can outweigh that state.", "The rest of the states lies in shells that aren't named, such as most elements' outer s, or in no orbital, as between the atoms. Most metals' empty p shells aren't projected on, so their neighbours' counts and shares take in part of that weight.", "The empty d shells of Sr and Ca are projected on for the shares, and not for the counts.", "The d shells of Sr and Ca are wide enough to take in part of the neighbours' states, so their weight in the filled states can be too high.", "The remaining notes are on the crystal's structure and ground state.", "Where the moments lie on non-metals, the gap in r²SCAN can be far narrower than a hybrid functional's.", "r²SCAN can choose the wrong magnetic order, or give one to a crystal that really has none."], "caution": "The crystal's structure or ground state is in some doubt; see the notes after the results.", "structure": {"cell": {"a": 6.816, "b": 3.944, "c": 10.935, "beta": 93.51}, "sites": [["Sr", "2a", 0, 0, 0], ["Ca", "4i", 0.3635, 0, 0.2996], ["F", "2d", 0, 0.5, 0.5], ["F", "4i", 0.022, 0, 0.2304], ["F", "4i", 0.2908, 0, 0.6395], ["F", "4i", 0.3418, 0, 0.084]], "relaxed_in": "r²SCAN", "starting_structure": "a calculated one from the Alexandria database"}, "values": {"filled_shells": {"F 2p": {"electrons_per_atom": 5.7, "centre_eV": -1.29, "lower_mark_eV": -2.3, "upper_mark_eV": -0.3}}, "shares_within_0.3_eV_of_the_valence_band_top_percent": {"F 2p": 98, "Ca 3d": 1, "the rest": 1}, "shares_within_0.3_eV_of_the_conduction_band_bottom_percent": {"F 2p": 97, "Ca 3d": 1, "the rest": 1}, "shares_of_the_highest_filled_state_percent": {"F 2p": 99, "the rest": 1}, "shares_of_the_lowest_empty_state_percent": {"F 2p": 96, "Ca 3d": 2, "the rest": 2}}, "ground_state": {"method": "r²SCAN", "program": "our DFT code", "energy_above_hull_meV_per_atom": 70, "magnetic_order": "antiferromagnetic", "kind_of_order_is_decided_in_this_method": false}, "notes_on_the_results": {"notes": ["The remaining notes are on the crystal's structure and ground state.", "The crystal's relaxation began in space group R-3m with 10 atoms in the primitive cell, and didn't keep that symmetry.", "The magnetic order is undecided, since the lowest states are too close to rank with confidence.", "The gap depends on the order: in r²SCAN and on the same k-points, another state, with a net moment of 1.0 μB per formula unit, has a gap that is 0.16 eV narrower.", "Against the structure on which the magnetic orders were first compared, the lowest one's relaxation strains the crystal by up to 8.3% and shifts atoms by up to 0.55 Å."]}, "run_times": {"this_property": ["Our DFT code, r²SCAN single point with density of states, 2 runs (20 atoms, 84 k-points, 560-point k-mesh for the density of states, spin-polarised): 30 to 37 s each on 16 vCPUs (AMD EPYC).", "Of these, the runs added for the analysis of the shells (methods run: r²SCAN) used 8.0 vCPU-minutes.", "Of these, the runs added for the analysis of the band edges (methods run: r²SCAN) used 9.9 vCPU-minutes.", "A calculation may also rest on runs that weren't added for it."]}}